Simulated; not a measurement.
{"formula": "C26H42N4", "space_group": "P-1", "property": "refractive index and optical absorption", "method": {"name": "r²SCAN+rVV10 by independent particles, moved to HSE06's gap, without excitons, local fields, phonons or spin–orbit coupling", "program": "dft", "known_error": "In our tests on three crystals of molecules or rare-gas atoms the refractive index was 6 to 9% too high, partly because their relaxed cells are denser than the measured ones."}, "notes": ["Local fields, which are strong in a molecule or a molecular ion, would lower the index most along its bonds, and can halve the birefringence.", "The onsets rest on HSE06's gap, which is too narrow in such crystals, and leave out excitons, which lower a real edge and so take back much of that error, or reverse it. In our two tests, that gap lay 0.3 and 0.4 eV above the measured edge of absorption.", "Coordinates of k are in the reciprocal axes of the conventional cell.", "The remaining notes are on the crystal's structure and ground state.", "In a crystal of molecules, the gap in r²SCAN+rVV10 was typically 35 to 45% narrower than by G₀W₀ in our tests."], "caution": "The crystal's structure or ground state is in some doubt; see the notes after the results.", "values": {"refractive_index_at_long_wavelengths": 1.67, "electronic_permittivity": 2.8, "refractive_index_at_589_nm": 1.7, "refractive_index_at_589_nm_by_polarisation": {"at 35° from b": 1.62, "at 20° from a": 1.7, "at 43° from c": 1.77}, "birefringence_at_long_wavelengths": 0.126, "birefringence_at_589_nm": 0.152, "abbe_number": 33, "onset_of_direct_absorption_at_1_per_μm_eV": 4.0, "onset_above_band_gap_eV": 0.07, "onset_of_direct_absorption_at_10_per_μm_eV": 4.04, "direct_absorption_at_589_nm_per_μm": 0, "efficiency_of_an_ideal_solar_cell_0.5_μm_thick_by_direct_absorption_percent": 0.0}, "structure": {"cell": {"a": 6.652, "b": 6.529, "c": 13.314, "alpha": 95.53, "beta": 97.83, "gamma": 103.08}, "sites": [["C", "2i", 0.0166, 0.5097, 0.197], ["C", "2i", 0.0833, 0.8198, 0.926], ["C", "2i", 0.0729, 0.3744, 0.4301], ["C", "2i", 0.1349, 0.6125, 0.5894], ["C", "2i", 0.1572, 0.6907, 0.843], ["C", "2i", 0.2584, 0.1351, 0.6754], ["C", "2i", 0.2043, 0.4845, 0.5179], ["C", "2i", 0.2791, 0.0444, 0.7768], ["C", "2i", 0.396, 0.0477, 0.6064], ["C", "2i", 0.3521, 0.6223, 0.8897], ["C", "2i", 0.3847, 1.0441, 0.245], ["C", "2i", 0.4647, 0.8667, 0.6557], ["C", "2i", 0.5123, 0.0938, 0.8224], ["H", "2i", 0.0436, 0.6082, 0.136], ["H", "2i", 0.0944, 0.091, 0.6389], ["H", "2i", 0.0243, 0.3964, 0.7402], ["H", "2i", 0.035, 0.7188, 0.9835], ["H", "2i", 0.0505, 0.1229, 0.1059], ["H", "2i", 0.1913, 0.115, 0.8281], ["H", "2i", 0.1622, 0.4676, 0.2249], ["H", "2i", 0.129, 0.276, 0.3756], ["H", "2i", 0.2062, 0.9556, 0.9649], ["H", "2i", 0.3053, 0.308, 0.6902], ["H", "2i", 0.309, 0.9893, 0.5295], ["H", "2i", 0.2376, 0.9524, 0.2626], ["H", "2i", 0.3103, 0.5156, 0.9461], ["H", "2i", 0.3495, 0.1759, 0.2072], ["H", "2i", 0.3629, 0.4653, 0.5332], ["H", "2i", 0.4124, 0.5376, 0.8307], ["H", "2i", 0.5344, 0.1698, 0.599], ["H", "2i", 0.4768, 0.7561, 0.9289], ["H", "2i", 0.4629, 0.2228, 0.396], ["H", "2i", 0.419, 0.7375, 0.1774], ["H", "2i", 0.5347, 0.0645, 0.9019], ["N", "2i", 0.1818, 0.8155, 0.7553], ["N", "2i", 0.2777, 0.7163, 0.6789]], "relaxed_in": "r²SCAN+rVV10", "starting_structure": "a measured one from the Crystallography Open Database"}, "ground_state": {"method": "r²SCAN+rVV10", "program": "dft", "energy_above_hull_meV_per_atom": 138, "magnetic_order": "none"}, "notes_on_the_results": {"notes": ["Every transition is moved up by 0.91 eV, which makes the least direct gap 4.00 eV, as in HSE06. The band gap in HSE06 is 3.94 eV, and without phonons nothing is absorbed between the two.", "The transition across r²SCAN+rVV10's least direct gap, at the zone-boundary point k = (0, 0.5, −0.5), is weak: its Kane energy 2|p|²/m is 0.29 eV, as a mean over polarisations. The first transition at that point whose mean Kane energy is 1 eV or more lies 2.16 eV higher. But absorption is strong just above that gap, so the transition across the least direct gap doesn't describe the edge.", "Some polarisation reaches 1 per μm at 4.00 eV, and at 5.44 eV all of them do, a spread of 1.43 eV. The first polarisation lies at 46° from b and the last at 44° from b, 88° apart. In between, the strongest absorption falls back to 0.02 per μm, at 4.23 eV.", "Up to 11 eV, the mean ε₂, smoothed by 0.1 eV, has peaks of 1.4 at 4.4 eV, 0.62 at 5.5 eV and 1.7 at 6.3 eV.", "The remaining notes are on the crystal's structure and ground state.", "The crystal's relaxation moved far from the starting structure.", "Its volume ends 7% smaller and its cell's b ends 10% shorter than in the measured structure from which it began. The calculation leaves out thermal and zero-point expansion."]}, "run_times": {"this_property": ["HSE06 single point with band energies (72 atoms, 12 k-points, bands at 6 k-points): 17 s on 16 vCPUs (AMD EPYC).", "r²SCAN+rVV10 single point with independent-particle optics (72 atoms, 36 k-points, 234 bands, k·p interpolation between the k-points): 38 s on 16 vCPUs (AMD EPYC).", "r²SCAN+rVV10 single point with independent-particle optics (72 atoms, 36 k-points, 1 k-point for the optics, 95 empty bands): 24 s on 16 vCPUs (AMD EPYC).", "Together these used 21 vCPU-minutes."]}}